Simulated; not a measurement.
{"formula": "SrLa8Co2", "space_group": "C2/m", "property": "magnetic ground state among collinear orders", "method": {"name": "r²SCAN", "program": "dft", "known_error": "On metals of V to Ni other than oxides and halides in our tests, it told rightly whether a magnet has a net moment or is an antiferromagnet in 82 of 96, made strong magnets' net moments 14% too large on average, and gave moments to 13 of 22 that have no magnetic order. Its competing phases and elements may have used any of our builds. Put on one zero, their energies agreed within 0.13 meV per atom in nine of ten, but about one magnetic run in fifty ended in another state."}, "notes": ["r²SCAN puts the magnetic metals Cr, Fe and Co too low in energy beside many of their compounds, so one that has been made can seem unstable, most of all where that element is among its competing phases."], "values": {"magnetic_order": "none", "kind_of_order_is_decided_in_this_method": true, "net_moment_μB_per_formula_unit": 0.0}, "structure": {"cell": {"a": 14.839, "b": 7.274, "c": 6.801, "beta": 93.18}, "sites": [["Sr", "2a", 0, 0, 0], ["La", "4i", 0.2307, 0, 0.8916], ["La", "4i", 0.4205, 0, 0.1898], ["La", "8j", 0.1308, 0.2336, 0.4223], ["Co", "4i", 0.2718, 0, 0.322]], "relaxed_in": "r²SCAN", "starting_structure": "a calculated one from the Alexandria database"}, "ground_state": {"method": "r²SCAN", "program": "dft", "energy_above_hull_meV_per_atom": 86}, "notes_on_the_results": {"notes": ["No lower state came from starting with parallel or opposed spins. The first, coarse run had moments, which died in the relaxation."]}}